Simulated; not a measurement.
{"formula": "CeO2", "space_group": "Fm-3m", "property": "the gap in a hybrid whose share of exact exchange follows the crystal's screening", "method": {"name": "a dielectric-dependent hybrid, starting from the crystal as relaxed in r²SCAN", "program": "dft", "run_in": "DD-r²SCANH with spin–orbit coupling", "in_general": "DD-r²SCANH is r²SCAN with a share 1/ε∞ of exact exchange at every range. Elements beyond Ni bring spin–orbit coupling, except beside some lanthanides. Zero-point motion, narrowing wide gaps by up to 1 eV, is omitted. Allowing for both, over 39 solids (Riemelmoser et al., 2026, Nat. Commun. 17, 8323) its mean error was 0.1 eV for gaps under 4.5 eV and 0.4 above. HSE06 rivals it only below 2 eV. The DFT code gives the permittivity and the levels, and our own scripts find the band edges among them.", "caveats": ["This hybrid has no fitted number, but its authors chose r²SCAN as its base by agreement with measured band gaps, and this crystal may have been among those compared."]}, "notes": ["The DFT code calculated the crystal as relaxed in r²SCAN, with no atom moved, in the dielectric-dependent hybrid DD-r²SCANH, which here is r²SCAN with 14.4% exact exchange at every range.", "That share is the inverse of the electronic permittivity, which by perturbation theory in r²SCAN is 6.93."], "caution": "Some of these results are doubtful; see the notes after them.", "structure": {"cell": {"a": 5.438}, "sites": [["Ce", "4a", 0, 0, 0], ["O", "8c", 0.25, 0.25, 0.25]], "relaxed_in": "r²SCAN", "starting_structure": "a measured one from the Crystallography Open Database"}, "values": {"band_gap_by_DD-r²SCANH_in_eV": 3.44, "excess_of_the_least_direct_gap_over_the_band_gap_by_DD-r²SCANH_in_eV": 0.13, "electronic_permittivity_by_r²SCAN": 6.93}, "notes_on_the_results": {"notes": ["Band gap in DD-r²SCANH, with spin–orbit coupling: 3.44 eV, indirect, from a point near k = (0.53, 0.53, 0) to L. The least direct gap is 3.57 eV, at a point near k = (0.56, 0.56, 0). Without the coupling the band gap is 3.50 eV. Here k is in the reciprocal axes of the conventional cell.", "This crystal may have f levels at a band edge. None of the solids behind this hybrid's stated error does, so its error here may be larger."]}, "run_times": {"this_calculation": ["r²SCAN DFPT permittivity and Born charges with their ground state (3 atoms, 7×7×7 k-mesh, 8×8×8 k-mesh for the field's response in a reduced basis): 68 s on 4 vCPUs (Intel Xeon).", "r²SCAN-based global hybrid single point with band energies (3 atoms, 6×6×6 k-mesh, bands at 4 k-points): 9 s on 16 vCPUs (Intel Xeon).", "r²SCAN+SOC single point with band energies (3 atoms, 5×5×5 k-mesh, with a search for the band edges over many further k-points): 23 s on 4 vCPUs (Intel Xeon).", "r²SCAN-based global hybrid+SOC single point with band energies (3 atoms, 6×6×6 k-mesh, bands at 2 k-points): 26 s on 16 vCPUs (Intel Xeon).", "Together these used 15 vCPU-minutes."]}}